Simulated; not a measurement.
{"series": "Capture at the levels of Sr_Hf–Y_Hf in Hf₀.₅Zr₀.₅O₂ in hafnia's polar orthorhombic form, with Hf and Zr in alternate (001) planes", "what_changes": "the charge", "about": "These values are gathered from the members' own records, and the series may have further members that aren't given here. A pair of members is compared in the methods that have both. The methods disagree on it if two put it in opposite orders, each by more than any stated margin, and it's otherwise too close to tell if one is within that margin. Signs are counted likewise. A percentage is null where the mean size is within the margin. Agreement between methods doesn't show that they're right.", "quantities": [{"quantity": "the level above the valence band, in eV", "methods_and_checks": ["DFT, in supercells of 120 to 224 sites, with the screened hybrid HSE06, r²SCAN with 1/ε∞ of exact exchange (DD-r²SCAN), the middle-range hybrid HISS and plain r²SCAN. Each has its own band edges and its own curves, along the line between the two charges' minima. A small v is a vacancy. HSE06's levels passed their lab check, missing 55 measured ones, mostly in Si, Ge and GaN, by 0.13 eV on average (10% of the gap), while HISS's and r²SCAN's failed it. HSE06's differences within a host missed by 0.14 eV, nearly their own mean size, its only three in oxides were about 0.4 eV too shallow, and no gate oxide or silicon nitride was checked."], "members": [{"member": "(+2/+1)", "note": "Its own record has further notes. It's outside the gap in r²SCAN. The search for starts, in HSE06 or r²SCAN, met a state well under its own lowest Sr_Hf–Y_Hf(+2), at this charge or another, in which the host had rearranged further or another defect had formed. That state wasn't taken as a start. The search for starts, in HSE06 or r²SCAN, met a state well under its own lowest Sr_Hf–Y_Hf(+1), at this charge or another, in which the host had rearranged further or another defect had formed. That state wasn't taken as a start.", "HSE06": 0.43, "HISS": 0.96}, {"member": "(+1/0)", "note": "Its own record has further notes. The search for starts, in HSE06 or r²SCAN, met a state well under its own lowest Sr_Hf–Y_Hf(+1), at this charge or another, in which the host had rearranged further or another defect had formed. That state wasn't taken as a start. The search for starts, in HSE06 or r²SCAN, met a state well under its own lowest Sr_Hf–Y_Hf(0), at this charge or another, in which the host had rearranged further or another defect had formed. That state wasn't taken as a start.", "HSE06": 0.67, "DD-r²SCAN": 1.03, "HISS": 1.08, "r²SCAN": 0.07}, {"member": "(0/-1)", "note": "Its own record has further notes. The search for starts, in HSE06 or r²SCAN, met a state well under its own lowest Sr_Hf–Y_Hf(0), at this charge or another, in which the host had rearranged further or another defect had formed. That state wasn't taken as a start.", "HSE06": 0.88, "DD-r²SCAN": 1.26, "r²SCAN": 0.22}, {"member": "(-1/-2)", "note": "-2 is never the stable charge. Its own record has further notes.", "HSE06": 1.66, "DD-r²SCAN": 1.83, "HISS": 2.21, "r²SCAN": 0.65}, {"member": "(-2/-3)", "note": "-2 is never the stable charge. Its own record has further notes.", "DD-r²SCAN": 1.7, "HISS": 1.81, "r²SCAN": 0.65}]}, {"quantity": "the mean of the two charges' relaxation energies, in eV", "methods_and_checks": ["DFT, in supercells of 120 to 224 sites, with the screened hybrid HSE06, r²SCAN with 1/ε∞ of exact exchange (DD-r²SCAN), the middle-range hybrid HISS and plain r²SCAN. Each has its own band edges and its own curves, along the line between the two charges' minima. A small v is a vacancy. These missed their lab check: 20 in HSE06, mostly in GaN, were too large by 0.17 eV on average (53% of their mean), as an offset and not a factor, though changes within a host were good to 28%."], "members": [{"member": "(+2/+1)", "note": "Its own record has further notes. HSE06's, DD-r²SCAN's, HISS's and r²SCAN's rest on an extended curve.", "HSE06": 1.18, "DD-r²SCAN": 1.24, "HISS": 1.39, "r²SCAN": 0.74}, {"member": "(+1/0)", "note": "Its own record has further notes. HSE06's, DD-r²SCAN's and r²SCAN's rest on an extended curve.", "HSE06": 1.33, "DD-r²SCAN": 1.37, "HISS": 1.42}, {"member": "(0/-1)", "note": "Its own record has further notes. HSE06's, DD-r²SCAN's and r²SCAN's rest on an extended curve.", "HSE06": 1.32, "HISS": 1.48, "r²SCAN": 1.05}, {"member": "(-1/-2)", "note": "-2 is never the stable charge. Its own record has further notes. HSE06's and HISS's rest on an extended curve. In r²SCAN the relaxation energy of Sr_Hf–Y_Hf(-1) is from a calculated point that the curves leave out, where the carrier has partly spread.", "HSE06": 3.25, "DD-r²SCAN": 3.36, "HISS": 3.84}, {"member": "(-2/-3)", "note": "-2 is never the stable charge. Its own record has further notes. HSE06's and r²SCAN's rest on an extended curve.", "HSE06": 1.47, "DD-r²SCAN": 1.48, "HISS": 1.6, "r²SCAN": 1.21}]}, {"quantity": "the classical barrier to capturing an electron, in eV, where the level is in the gap and the curves give one under 2.5", "methods_and_checks": ["DFT, in supercells of 120 to 224 sites, with the screened hybrid HSE06, r²SCAN with 1/ε∞ of exact exchange (DD-r²SCAN), the middle-range hybrid HISS and plain r²SCAN. Each has its own band edges and its own curves, along the line between the two charges' minima. A small v is a vacancy. These missed their lab check: half of 16 in HSE06 were 0.12 to 2.3 eV where the measured activation energy is under 0.09, so a high one doesn't show that the real capture is slow."], "members": [{"member": "(+2/+1)", "note": "Its own record has further notes. HSE06's is over 2.5."}, {"member": "(+1/0)", "note": "Its own record has further notes. HSE06's, DD-r²SCAN's and HISS's rest on an extended curve."}, {"member": "(0/-1)", "note": "Its own record has further notes."}, {"member": "(-1/-2)", "note": "-2 is never the stable charge. Its own record has further notes. HSE06's, DD-r²SCAN's and HISS's rest on an extended curve.", "HSE06": 0.0, "DD-r²SCAN": 0.01, "HISS": 0.0, "r²SCAN": 0.0}, {"member": "(-2/-3)", "note": "-2 is never the stable charge. Its own record has further notes."}]}, {"quantity": "the classical barrier to capturing a hole, in eV, where the level is in the gap and the curves give one under 2.5", "methods_and_checks": ["DFT, in supercells of 120 to 224 sites, with the screened hybrid HSE06, r²SCAN with 1/ε∞ of exact exchange (DD-r²SCAN), the middle-range hybrid HISS and plain r²SCAN. Each has its own band edges and its own curves, along the line between the two charges' minima. A small v is a vacancy. These missed their lab check: half of 16 in HSE06 were 0.12 to 2.3 eV where the measured activation energy is under 0.09, so a high one doesn't show that the real capture is slow."], "members": [{"member": "(+2/+1)", "note": "Its own record has further notes. HSE06's, DD-r²SCAN's and HISS's rest on an extended curve.", "DD-r²SCAN": 0.02, "HISS": 0.03}, {"member": "(+1/0)", "note": "Its own record has further notes. HSE06's, DD-r²SCAN's and r²SCAN's rest on an extended curve.", "HSE06": 0.06, "DD-r²SCAN": 0.01, "HISS": 0.01}, {"member": "(0/-1)", "note": "Its own record has further notes. HSE06's, DD-r²SCAN's and r²SCAN's rest on an extended curve.", "HSE06": 0.02, "DD-r²SCAN": 0.0, "HISS": 0.0}, {"member": "(-1/-2)", "note": "-2 is never the stable charge. Its own record has further notes."}, {"member": "(-2/-3)", "note": "-2 is never the stable charge. Its own record has further notes. HSE06's, DD-r²SCAN's, HISS's and r²SCAN's rest on an extended curve.", "HSE06": 0.0, "DD-r²SCAN": 0.02, "HISS": 0.03, "r²SCAN": 0.03}]}]}